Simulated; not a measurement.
{"formula": "CsCdAuS2", "space_group": "Cmme", "property": "each d shell's own U and V, and the gap and moments with them", "method": {"name": "linear response for U and V in r²SCAN, starting from the crystal as relaxed in r²SCAN+rVV10", "program": "dft", "settings": {"element": "Au"}, "run_in": "r²SCAN+U+V", "as_run": ["Linear response in the DFT code, in r²SCAN, gives this crystal no U. Au has a full d shell, with every orbital at least 89% filled, and a full shell barely responds to a shift of its levels, so that a U from it would mean nothing."], "in_general": "U, the repulsion within a d shell, and V, that with the ligands' p shells, come from their occupations' response to shifted levels, self-consistently in r²SCAN, on the ground state's structure and magnetic order. A U belongs to its functional and orbitals, here the 2+ ions'. Gaps missed measured ones by 0.4 eV on average in chlorides, bromides and chalcogenides, and 1 in oxides. MnF₂'s is over 3 eV too narrow. The DFT code calculates the states, their responses and each U and V. Our own scripts take means, gaps and orbitals' shares from its outputs, and the middle of any V that it gives only as a range."}, "values": {"mean_U_by_linear_response_in_r²SCAN_in_eV": null, "mean_V_to_the_ligands_by_linear_response_in_r²SCAN_in_eV": null, "band_gap_by_r²SCAN+U+V_in_eV": null, "band_gap_by_r²SCAN+U_with_its_own_U_and_no_V_in_eV": null, "largest_moment_of_an_atom_by_r²SCAN+U+V_in_μB": null}, "structure": {"cell": {"a": 6.532, "b": 13.949, "c": 6.056}, "sites": [["Cs", "4g", 0, 0.25, 0.2713], ["Cd", "4a", 0.25, 0, 0], ["Au", "4d", 0, 0, 0.5], ["S", "8m", 0, 0.1103, 0.7869]], "relaxed_in": "r²SCAN+rVV10", "starting_structure": "a measured one from the Crystallography Open Database"}, "notes_on_the_results": {"notes": ["Linear response in the DFT code, in r²SCAN, gives this crystal no U. Au has a full d shell, with every orbital at least 89% filled, and a full shell barely responds to a shift of its levels, so that a U from it would mean nothing."]}, "run_times": {"this_calculation": ["r²SCAN+U+V ground state (10 atoms, 6 k-points): 4 s on 16 vCPUs (AMD EPYC)."]}}